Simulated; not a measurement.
{"formula": "Sc9GaAl2", "space_group": "P4/mmm", "property": "plasma frequency and Fermi velocity", "method": {"name": "r²SCAN", "program": "The DFT code and BoltzTraP2 26.3.1", "known_error": "In our tests on 28 metals, its plasma frequencies missed the measured ones by 13% in the median and were mostly too high, most of all in the magnets Fe and FeSn, at 1.7 and 2.6 times the measured."}, "notes": ["BoltzTraP2 interpolated the bands from 3641 irreducible k-points. The sums over the Fermi surface are at 300 K, without spin–orbit coupling. The plasma frequency is Drude's, unscreened. All electrons are taken to have one mean free path λ, which isn't calculated. Correlations that make electrons heavier are left out.", "These are the figures of the magnetic order that is given, and can change much with that order.", "The remaining notes are on the crystal's structure and ground state.", "r²SCAN can give a metal moments that are too large, or that the real one lacks, and can choose the wrong order."], "structure": {"cell": {"a": 4.423, "c": 13.278}, "sites": [["Sc", "1a", 0, 0, 0], ["Sc", "2e", 0, 0.5, 0.5], ["Sc", "2g", 0, 0, 0.3318], ["Sc", "4i", 0, 0.5, 0.1646], ["Ga", "1c", 0.5, 0.5, 0], ["Al", "2h", 0.5, 0.5, 0.3324]], "relaxed_in": "r²SCAN", "starting_structure": "a calculated one from the Alexandria database"}, "values": {"plasma_frequency_eV": 2.72, "rms_fermi_velocity_1e5_m_per_s": 2.96, "resistivity_times_mean_free_path_1e-16_ohm_m2": 21.7, "lowest_plasma_frequency_eV": 2.56, "highest_plasma_frequency_eV": 2.79, "resistivity_times_mean_free_path_along_best_axis_1e-16_ohm_m2": 20.7, "resistivity_times_mean_free_path_along_worst_axis_1e-16_ohm_m2": 24.1, "spin_polarisation_of_current_percent": 23}, "ground_state": {"method": "r²SCAN", "program": "dft", "energy_above_hull_meV_per_atom": 42, "magnetic_order": "ferromagnetic"}, "notes_on_the_results": {"notes": ["The plasma frequency is 2.79 eV in the ab plane and 2.56 along c, with a root mean square of 2.72.", "The resistivity times λ is 20.7 × 10⁻¹⁶ Ω m² in the ab plane and 24.1 along c, with a harmonic mean of 21.7.", "The mean plasma frequency is 2.13 eV for the majority spin and 1.69 eV for the minority spin, which add in squares. In these sums the two spins have 0.56 and 0.14 states per eV and atom, with root-mean-square velocities of 2.60 and 4.08 × 10⁵ m/s. With one relaxation time, the current's spin polarisation is 23%, in favour of the majority spin."]}, "run_times": {"this_property": ["r²SCAN single point with band energies, 16 runs (12 atoms, 384 k-points, spin-polarised): from 14 s (bands at 44 k-points) to 58 s (bands at 728 k-points) on 16 vCPUs (AMD EPYC), summing to 11 min.", "BoltzTraP2, band interpolation and Boltzmann transport, 5 runs (12 atoms): from 3 s (21 bands, 216 irreducible k-points) to 20 s (21 bands, 1,320 irreducible k-points) on 4 vCPUs (AMD EPYC), summing to 35 s.", "BoltzTraP2, band interpolation and Boltzmann transport (12 atoms, 21 bands, 3,641 irreducible k-points): 83 s on 32 vCPUs (AMD EPYC).", "Together these used 3.8 vCPU-hours."]}}